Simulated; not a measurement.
{"material": "V on 4H-SiC(0001)", "family": "contacts to silicon carbide", "design": {"semiconductor": "4H-SiC", "face": "(0001)", "contact": "V"}, "name": "V on 4H-SiC(0001)", "semiconductor": "4H-SiC", "semiconductor_face": "(0001)", "contact": "V", "contact_structure": "bcc", "contact_space_group": "Im-3m", "spin": "none, so any magnetic order is left out", "terminating_element": null, "segregated_element": null, "method": "Periodic cells of alternating semiconductor and contact, each with two interfaces and its own orientation of the contact, which takes the strain. The learned potential PET-MAD chose each cell's endings and arrangement. Our DFT code then relaxed all but the semiconductor's middle in r²SCAN (PAW, 480 eV). A barrier joins r²SCAN's Fermi level to the bulk's HSE06 band edges through the electrostatic potential in that middle, with spin–orbit coupling in the valence edge. It is the named face's, and the interface energy is the mean of that face's and the opposite one's. The interface energy is against the bulk semiconductor and the strained contact, whose strain energy is the learned potential's, at the chemical potentials given, which are in the middle of any range that is left free, and against the pure element for any added atoms. That with no reservoir has each cell at the potentials that favour it least, of those that the two crystals allow. A relaxation has settled once its forces are under 0.12 eV/Å and the next step promises under 0.03 eV, or once they are under 0.35 eV/Å and two steps have gained under 0.03 eV.", "check_against_measurements": {"summary": "This method failed its comparison with measurements on such contacts. Against 8 published barriers of cleanly laid or reacted contacts on bare 6H-SiC, it was 0.39 eV off (root mean square), and 0.18 eV too high on average. Seven more, on oxygen-covered 3C-SiC, were 0.71 eV too low. Over all 15, the difference between two contacts was 0.51 eV off, which is worse than the 0.41 eV of predicting none, and had the right sign in only 12 of 23 pairs that differ by 0.2 eV or more. Most compounds, and interface energies, are unchecked. The calculated gaps are 0.11 to 0.14 eV under the measured ones in Hara's thesis (Kyoto University). So these values are this method's, and aren't known to be a real contact's.", "properties": {}}, "notes": ["on this polar face the barrier is rough, as the potential's slope in the semiconductor's middle is followed in a straight line to the face", "every interface is clean and at 0 K; the search lets the outer 3 to 4 Å of each crystal mix, which for a reactive metal can take up most or all of the contact, as that may be only 11 Å thick", "the search is short and can miss the lowest arrangement, and the barriers have no image lowering or band bending", "the k-mesh is shifted to leave out the zone's centre, so states at a band's very edge aren't sampled; a negative barrier means that the Fermi level lies in the band, and its size is rough", "VASP supplied the band edges' small steps from the k-mesh to the true extrema, and the spin–orbit shift", "the search could add or remove outer atoms, so the element that meets the contact needn't be the one that usually ends this face"], "caution": "Some of these results are doubtful; see the notes after them.", "electron_barrier_eV": 0.98, "hole_barrier_eV": 2.16, "hse06_band_gap_eV": 3.14, "interface_energy_J_per_m2": 0.94, "interface_energy_with_no_reservoir_J_per_m2": 1.11, "values_are": "means over the cells", "cells_without_a_result": 0, "barrier_standard_error_eV": 0.19, "barrier_standard_error_is": "from the 0.27 eV by which such a contact's cells usually scatter", "chemical_potentials_against_the_elements_eV": {"Si": -0.36, "C": -0.36, "V": 0.0}, "cells": [{"contact_face": "(110)", "contact_strains_percent": [5.3, 3.1], "area_angstrom2": 41.0, "formula": "C38Si40V43", "electron_barrier_eV": 1.02, "hole_barrier_eV": 2.12, "interface_energy_J_per_m2": 0.84, "rough_electron_barrier_at_the_opposite_face_eV": 0.99, "k_mesh": [6, 4, 1], "largest_force_eV_per_angstrom": 0.109, "relaxation_settled": true, "thickest_mixed_layer_angstrom": 2.2, "contact_atoms": 43, "contact_atoms_over_3.6_angstrom_from_the_semiconductors": 19, "structure_from_the_learned_potential": {"lattice_angstrom": [[0.0, 5.327, 0.0], [-7.689, -2.664, 0.0], [-0.258, 0.103, 33.955]], "species": ["V", "V", "V", "V", "V", "V", "Si", "V", "V", "V", "V", "V", "Si", "V", "Si", "Si", "Si", "V", "C", "C", "C", "C", "C", "Si", "Si", "Si", "Si", "Si", "C", "C", "C", "C", "C", "Si", "Si", "Si", "Si", "Si", "C", "C", "C", "C", "C", "Si", "Si", "Si", "Si", "Si", "C", "C", "C", "C", "C", "Si", "Si", "Si", "Si", "Si", "C", "C", "C", "C", "C", "Si", "Si", "Si", "Si", "Si", "C", "C", "C", "C", "C", "Si", "Si", "Si", "Si", "Si", "C", "C", "C", "C", "C", "Si", "Si", "Si", "Si", "Si", "V", "C", "V", "C", "V", "V", "V", "V", "C", "V", "V", "V", "V", "V", "V", "V", "V", "V", "V", "V", "V", "V", "V", "V", "V", "V", "V", "V", "V", "V", "V", "V", "V"], "cartesian_positions_angstrom": [[-2.996, 0.133, -13.792], [-0.305, 3.59, -13.75], [-5.5, -0.809, -13.617], [-0.384, 0.941, -13.626], [-5.468, 1.842, -13.615], [-2.9, 2.773, -13.623], [-1.732, 4.542, -11.931], [-1.601, 1.846, -11.679], [-4.164, 3.518, -11.63], [-6.814, 2.832, -11.598], [-6.804, 0.138, -11.583], [-4.129, 0.9, -11.55], [-5.234, -0.732, -9.843], [-0.704, 4.09, -9.806], [-5.753, 1.724, -9.817], [-2.933, 2.385, -9.754], [-0.204, 1.408, -9.709], [-2.761, -0.274, -9.559], [-4.627, -0.864, -7.94], [-3.057, 1.736, -7.896], [-6.122, 1.77, -7.908], [-1.529, 4.439, -7.831], [-0.005, 1.755, -7.834], [-3.067, 3.524, -7.262], [-6.141, -1.786, -7.252], [-7.68, 0.875, -7.232], [-4.609, 0.886, -7.243], [-1.52, 0.872, -7.198], [-1.544, 0.892, -5.324], [-6.146, -1.78, -5.363], [-7.683, 0.889, -5.35], [-3.088, 3.551, -5.365], [-4.61, 0.885, -5.359], [-7.686, -0.89, -4.717], [-4.614, -0.89, -4.72], [-6.146, 1.775, -4.718], [-1.542, 4.438, -4.723], [-3.08, 1.778, -4.714], [-7.69, -0.888, -2.836], [-4.614, -0.888, -2.836], [-6.152, 1.776, -2.836], [-1.538, 4.44, -2.836], [-3.076, 1.776, -2.836], [-6.152, 0.0, -2.205], [-3.076, 0.0, -2.205], [-4.614, 2.664, -2.205], [0.0, 0.0, -2.205], [-1.538, 2.664, -2.205], [-6.152, 0.0, -0.312], [-3.076, 0.0, -0.312], [-4.614, 2.664, -0.312], [0.0, 0.0, -0.312], [-1.538, 2.664, -0.312], [-7.69, -0.888, 0.312], [-4.614, -0.888, 0.312], [-6.152, 1.776, 0.312], [-1.538, 4.44, 0.312], [-3.076, 1.776, 0.312], [-7.69, -0.888, 2.199], [-4.614, -0.888, 2.199], [-6.152, 1.776, 2.199], [-1.538, 4.44, 2.199], [-3.076, 1.776, 2.199], [-1.538, 0.888, 2.83], [-6.152, -1.776, 2.83], [-7.69, 0.888, 2.83], [-3.076, 3.552, 2.83], [-4.614, 0.888, 2.83], [-1.528, 0.887, 4.739], [-6.149, -1.765, 4.732], [-7.702, 0.887, 4.74], [-3.076, 3.555, 4.734], [-4.611, 0.88, 4.724], [-7.684, -0.885, 5.362], [-4.609, -0.894, 5.359], [-6.15, 1.779, 5.31], [-1.55, 4.444, 5.364], [-3.074, 1.776, 5.326], [-6.146, 1.788, 7.163], [-3.073, 1.784, 7.191], [-7.665, -0.871, 7.288], [-1.573, 4.464, 7.291], [-4.608, -0.885, 7.292], [-6.118, 0.062, 7.831], [-7.668, 2.636, 7.846], [-1.558, 2.662, 7.864], [-4.61, 2.616, 7.886], [-3.107, 0.068, 7.878], [-7.608, -0.949, 9.712], [-6.019, 0.205, 9.721], [-1.662, 4.407, 9.795], [-3.231, 0.224, 9.815], [-4.642, -1.268, 9.96], [-7.134, 1.737, 10.19], [-2.223, 1.929, 10.218], [-4.664, 1.512, 10.29], [-6.42, -2.009, 11.014], [-5.868, -0.397, 12.02], [-3.189, 0.168, 12.056], [-0.603, 0.909, 12.121], [-0.707, 3.572, 12.178], [-3.17, 2.902, 12.209], [-5.697, 2.192, 12.451], [-7.085, 2.871, 14.294], [-4.452, 3.8, 14.203], [-1.922, 4.634, 14.203], [-7.043, 0.193, 14.224], [-4.425, 1.055, 14.279], [-1.916, 1.943, 14.22], [-5.747, 1.989, 16.25], [-3.187, 2.864, 16.242], [-0.631, 3.722, 16.25], [-5.761, -0.687, 16.253], [-3.189, 0.183, 16.235], [-0.641, 1.068, 16.24], [-4.5, 1.094, 18.251], [-1.905, 1.965, 18.265], [-7.01, 0.179, 18.269], [-4.477, 3.735, 18.284], [-1.9, 4.617, 18.235], [-7.026, 2.851, 18.28]]}, "structure_relaxed_in_r2scan": {"lattice_angstrom": [[0.0, 5.327, 0.0], [-7.689, -2.664, 0.0], [-0.311, 0.145, 33.785]], "species": ["V", "V", "V", "V", "V", "V", "Si", "V", "V", "V", "V", "V", "Si", "V", "Si", "Si", "Si", "V", "C", "C", "C", "C", "C", "Si", "Si", "Si", "Si", "Si", "C", "C", "C", "C", "C", "Si", "Si", "Si", "Si", "Si", "C", "C", "C", "C", "C", "Si", "Si", "Si", "Si", "Si", "C", "C", "C", "C", "C", "Si", "Si", "Si", "Si", "Si", "C", "C", "C", "C", "C", "Si", "Si", "Si", "Si", "Si", "C", "C", "C", "C", "C", "Si", "Si", "Si", "Si", "Si", "C", "C", "C", "C", "C", "Si", "Si", "Si", "Si", "Si", "V", "C", "V", "C", "V", "V", "V", "V", "C", "V", "V", "V", "V", "V", "V", "V", "V", "V", "V", "V", "V", "V", "V", "V", "V", "V", "V", "V", "V", "V", "V", "V", "V"], "cartesian_positions_angstrom": [[-2.982, 0.099, -13.772], [-0.259, 3.576, -13.725], [-5.5, -0.834, -13.62], [-0.371, 0.932, -13.636], [-5.428, 1.823, -13.606], [-2.87, 2.73, -13.633], [-1.671, 4.508, -11.944], [-1.598, 1.824, -11.615], [-4.085, 3.417, -11.617], [-6.843, 2.874, -11.622], [-6.762, 0.168, -11.584], [-4.104, 0.793, -11.569], [-5.221, -0.791, -9.88], [-0.494, 4.244, -9.809], [-5.653, 1.778, -9.888], [-2.997, 2.135, -9.71], [-0.143, 1.54, -9.711], [-2.734, -0.584, -9.71], [-4.648, -0.872, -7.952], [-3.081, 1.754, -7.832], [-6.145, 1.768, -7.956], [-1.551, 4.436, -7.861], [-0.023, 1.745, -7.824], [-3.08, 3.532, -7.254], [-6.156, -1.793, -7.262], [-7.708, 0.867, -7.247], [-4.633, 0.878, -7.256], [-1.544, 0.862, -7.205], [-1.548, 0.898, -5.321], [-6.152, -1.78, -5.36], [-7.688, 0.898, -5.352], [-3.092, 3.564, -5.352], [-4.625, 0.888, -5.356], [-7.692, -0.885, -4.727], [-4.622, -0.885, -4.725], [-6.153, 1.778, -4.725], [-1.546, 4.447, -4.725], [-3.087, 1.782, -4.724], [-7.69, -0.888, -2.836], [-4.614, -0.888, -2.836], [-6.152, 1.776, -2.836], [-1.538, 4.44, -2.836], [-3.076, 1.776, -2.836], [-6.152, 0.0, -2.205], [-3.076, 0.0, -2.205], [-4.614, 2.664, -2.205], [0.0, 0.0, -2.205], [-1.538, 2.664, -2.205], [-6.152, 0.0, -0.312], [-3.076, 0.0, -0.312], [-4.614, 2.664, -0.312], [0.0, 0.0, -0.312], [-1.538, 2.664, -0.312], [-7.69, -0.888, 0.312], [-4.614, -0.888, 0.312], [-6.152, 1.776, 0.312], [-1.538, 4.44, 0.312], [-3.076, 1.776, 0.312], [-7.69, -0.888, 2.199], [-4.614, -0.888, 2.199], [-6.152, 1.776, 2.199], [-1.538, 4.44, 2.199], [-3.076, 1.776, 2.199], [-1.538, 0.888, 2.83], [-6.152, -1.776, 2.83], [-7.69, 0.888, 2.83], [-3.076, 3.552, 2.83], [-4.614, 0.888, 2.83], [-1.528, 0.888, 4.735], [-6.148, -1.768, 4.721], [-7.698, 0.887, 4.735], [-3.073, 3.549, 4.724], [-4.609, 0.88, 4.713], [-7.679, -0.888, 5.37], [-4.605, -0.896, 5.354], [-6.146, 1.78, 5.316], [-1.549, 4.442, 5.366], [-3.074, 1.772, 5.34], [-6.131, 1.784, 7.164], [-3.078, 1.773, 7.208], [-7.657, -0.877, 7.283], [-1.568, 4.457, 7.271], [-4.597, -0.888, 7.258], [-6.099, 0.056, 7.829], [-7.671, 2.621, 7.866], [-1.547, 2.659, 7.884], [-4.608, 2.637, 7.923], [-3.101, 0.045, 7.896], [-7.613, -0.911, 9.723], [-5.999, 0.179, 9.714], [-1.627, 4.406, 9.847], [-3.216, 0.174, 9.827], [-4.676, -1.323, 10.148], [-7.038, 1.797, 10.158], [-2.243, 1.944, 10.203], [-4.638, 1.434, 10.364], [-6.503, -1.937, 11.105], [-5.885, -0.359, 12.099], [-3.166, 0.164, 12.053], [-0.649, 0.944, 12.116], [-0.714, 3.597, 12.198], [-3.198, 2.889, 12.227], [-5.741, 2.23, 12.483], [-7.142, 2.915, 14.287], [-4.472, 3.804, 14.204], [-1.948, 4.659, 14.169], [-7.06, 0.218, 14.248], [-4.429, 1.06, 14.264], [-1.936, 1.967, 14.19], [-5.748, 2.001, 16.195], [-3.205, 2.873, 16.161], [-0.651, 3.75, 16.191], [-5.776, -0.671, 16.18], [-3.21, 0.197, 16.16], [-0.657, 1.093, 16.157], [-4.54, 1.112, 18.162], [-1.934, 1.995, 18.157], [-7.023, 0.194, 18.174], [-4.508, 3.741, 18.174], [-1.917, 4.636, 18.116], [-7.021, 2.868, 18.17]]}}, {"contact_face": "(110)", "contact_strains_percent": [6.0, -1.6], "area_angstrom2": 65.5, "formula": "C69Si64V69", "electron_barrier_eV": 0.94, "hole_barrier_eV": 2.2, "interface_energy_J_per_m2": 1.03, "rough_electron_barrier_at_the_opposite_face_eV": 1.21, "k_mesh": [6, 2, 1], "largest_force_eV_per_angstrom": 0.078, "relaxation_settled": true, "thickest_mixed_layer_angstrom": 1.6, "contact_atoms": 69, "contact_atoms_over_3.6_angstrom_from_the_semiconductors": 37, "structure_from_the_learned_potential": {"lattice_angstrom": [[0.0, 5.327, 0.0], [-12.303, 0.0, 0.0], [1.127, -1.657, 34.737]], "species": ["V", "V", "V", "V", "V", "V", "V", "V", "V", "V", "V", "V", "V", "V", "V", "V", "V", "V", "V", "V", "C", "C", "C", "C", "C", "C", "C", "C", "Si", "Si", "Si", "Si", "Si", "Si", "Si", "Si", "C", "C", "C", "C", "C", "C", "C", "C", "Si", "Si", "Si", "Si", "Si", "Si", "Si", "Si", "C", "C", "C", "C", "C", "C", "C", "C", "Si", "Si", "Si", "Si", "Si", "Si", "Si", "Si", "C", "C", "C", "C", "C", "C", "C", "C", "Si", "Si", "Si", "Si", "Si", "Si", "Si", "Si", "C", "C", "C", "C", "C", "C", "C", "C", "Si", "Si", "Si", "Si", "Si", "Si", "Si", "Si", "C", "C", "C", "C", "C", "C", "C", "C", "Si", "Si", "Si", "Si", "Si", "Si", "Si", "Si", "C", "C", "C", "C", "C", "C", "C", "C", "Si", "Si", "Si", "Si", "Si", "Si", "Si", "Si", "C", "C", "C", "C", "C", "C", "C", "C", "Si", "Si", "Si", "Si", "Si", "Si", "Si", "Si", "V", "V", "V", "V", "C", "V", "V", "C", "V", "V", "V", "C", "C", "C", "V", "V", "V", "V", "V", "V", "V", "V", "V", "V", "V", "V", "V", "V", "V", "V", "V", "V", "V", "V", "V", "V", "V", "V", "V", "V", "V", "V", "V", "V", "V", "V", "V", "V", "V", "V", "V", "V", "V", "V"], "cartesian_positions_angstrom": [[-2.858, 3.374, -14.291], [-7.788, 1.226, -14.286], [-0.347, 1.767, -14.294], [-0.379, 4.44, -14.297], [-7.722, 3.854, -14.272], [-2.826, 0.702, -14.281], [-5.285, 4.921, -14.238], [-10.227, 0.162, -14.238], [-5.297, 2.251, -14.25], [-10.216, 2.831, -14.244], [-6.554, 0.377, -12.308], [-8.987, 4.672, -12.299], [-1.596, 2.593, -12.263], [-3.948, 4.048, -12.225], [-11.539, 3.65, -12.213], [-1.584, 5.304, -12.208], [-11.419, 1.016, -12.207], [-4.059, 1.41, -12.179], [-8.999, 1.978, -12.134], [-6.493, 3.035, -12.112], [-3.091, 0.004, -10.495], [-0.021, 5.269, -10.491], [-10.722, 2.628, -10.478], [-4.651, 2.679, -10.474], [-9.227, 0.079, -10.381], [-7.717, 2.676, -10.368], [-6.131, 5.296, -10.352], [-1.537, 2.646, -10.268], [-10.748, 4.445, -9.804], [-12.303, 1.746, -9.794], [-3.084, 1.777, -9.77], [-6.17, 1.756, -9.773], [-7.699, 4.46, -9.765], [-1.552, 4.414, -9.758], [-4.614, 4.436, -9.751], [-9.218, 1.794, -9.666], [-10.768, 4.43, -7.903], [-12.287, 1.757, -7.891], [-3.095, 1.765, -7.878], [-1.542, 4.451, -7.876], [-6.15, 1.777, -7.877], [-4.602, 4.43, -7.872], [-7.694, 4.447, -7.865], [-9.23, 1.785, -7.82], [-12.304, 3.542, -7.261], [-1.538, 0.891, -7.249], [-6.152, 3.552, -7.244], [-3.074, 3.545, -7.241], [-4.619, 0.882, -7.238], [-10.769, 0.876, -7.234], [-7.682, 0.888, -7.225], [-9.229, 3.564, -7.227], [-12.302, 3.549, -5.364], [-1.538, 0.889, -5.356], [-9.23, 3.556, -5.343], [-10.767, 0.882, -5.348], [-6.151, 3.551, -5.352], [-7.687, 0.889, -5.342], [-3.074, 3.549, -5.352], [-4.614, 0.886, -5.349], [-10.769, 4.437, -4.719], [-12.305, 1.775, -4.725], [-7.688, 4.44, -4.72], [-9.229, 1.775, -4.721], [-4.613, 4.438, -4.722], [-6.15, 1.776, -4.72], [-1.537, 4.439, -4.727], [-3.075, 1.774, -4.723], [-10.765, 4.44, -2.836], [-12.303, 1.776, -2.836], [-7.69, 4.44, -2.836], [-9.227, 1.776, -2.836], [-4.614, 4.44, -2.836], [-6.152, 1.776, -2.836], [-1.538, 4.44, -2.836], [-3.076, 1.776, -2.836], [-9.227, 5.327, -2.205], [-10.765, 2.664, -2.205], [-6.152, 5.327, -2.205], [-7.69, 2.664, -2.205], [-3.076, 5.327, -2.205], [-4.614, 2.664, -2.205], [0.0, 0.0, -2.205], [-1.538, 2.664, -2.205], [-9.227, 5.327, -0.312], [-10.765, 2.664, -0.312], [-6.152, 5.327, -0.312], [-7.69, 2.664, -0.312], [-3.076, 5.327, -0.312], [-4.614, 2.664, -0.312], [0.0, 0.0, -0.312], [-1.538, 2.664, -0.312], [-10.765, 4.44, 0.312], [-12.303, 1.776, 0.312], [-7.69, 4.44, 0.312], [-9.227, 1.776, 0.312], [-4.614, 4.44, 0.312], [-6.152, 1.776, 0.312], [-1.538, 4.44, 0.312], [-3.076, 1.776, 0.312], [-10.765, 4.44, 2.199], [-12.303, 1.776, 2.199], [-7.69, 4.44, 2.199], [-9.227, 1.776, 2.199], [-4.614, 4.44, 2.199], [-6.152, 1.776, 2.199], [-1.538, 4.44, 2.199], [-3.076, 1.776, 2.199], [-12.303, 3.552, 2.83], [-1.538, 0.888, 2.83], [-9.227, 3.552, 2.83], [-10.765, 0.888, 2.83], [-6.152, 3.552, 2.83], [-7.69, 0.888, 2.83], [-3.076, 3.552, 2.83], [-4.614, 0.888, 2.83], [-12.29, 3.529, 4.727], [-1.538, 0.888, 4.726], [-9.22, 3.547, 4.726], [-10.76, 0.882, 4.742], [-6.155, 3.567, 4.74], [-7.692, 0.898, 4.752], [-3.089, 3.553, 4.718], [-4.617, 0.905, 4.74], [-10.755, 4.426, 5.332], [-12.305, 1.75, 5.366], [-7.699, 4.446, 5.346], [-9.234, 1.783, 5.364], [-4.612, 4.46, 5.347], [-6.151, 1.8, 5.354], [-1.535, 4.424, 5.295], [-3.07, 1.784, 5.352], [-1.53, 4.394, 7.129], [-10.744, 4.406, 7.215], [-4.621, 4.487, 7.238], [-3.067, 1.772, 7.254], [-7.723, 4.463, 7.251], [-6.162, 1.827, 7.272], [-12.298, 1.713, 7.287], [-9.254, 1.802, 7.291], [-6.199, 0.041, 7.775], [-12.313, 5.197, 7.822], [-4.576, 2.702, 7.829], [-3.001, 5.3, 7.872], [-1.522, 2.666, 7.866], [-9.251, 0.025, 7.871], [-10.806, 2.671, 7.883], [-7.717, 2.7, 7.894], [-4.872, 4.514, 9.587], [-0.144, 1.356, 9.722], [-6.033, 1.838, 9.746], [-7.687, 4.546, 9.792], [-11.041, 2.782, 9.793], [-9.196, 1.862, 9.91], [-2.936, 2.534, 10.043], [-4.268, 1.042, 10.026], [-10.322, 4.584, 10.047], [-0.501, 3.84, 10.127], [-2.687, 5.259, 10.308], [-7.54, 0.938, 10.816], [-6.024, 3.579, 10.833], [-0.888, 0.189, 11.101], [-11.393, 2.731, 11.983], [-4.269, 3.383, 12.034], [-6.591, 5.023, 12.124], [-1.628, 1.746, 12.104], [-4.178, 0.766, 12.126], [-6.856, 2.349, 12.138], [-11.484, 0.047, 12.137], [-9.051, 1.009, 12.179], [-9.11, 3.751, 12.226], [-1.742, 4.268, 12.42], [-2.97, 5.217, 14.27], [-0.463, 0.898, 14.235], [-2.965, 2.522, 14.256], [-0.419, 3.53, 14.266], [-10.315, 4.578, 14.267], [-7.875, 0.377, 14.293], [-10.326, 1.933, 14.247], [-7.863, 3.048, 14.284], [-5.392, 4.126, 14.225], [-5.435, 1.473, 14.201], [-1.72, 4.365, 16.309], [-11.553, 0.096, 16.304], [-1.702, 1.705, 16.32], [-11.548, 2.75, 16.312], [-9.088, 3.814, 16.327], [-6.62, 4.908, 16.317], [-9.087, 1.154, 16.338], [-6.623, 2.241, 16.314], [-4.184, 3.311, 16.307], [-4.169, 0.659, 16.29], [-0.476, 3.576, 18.382], [-10.309, 4.631, 18.408], [-0.485, 0.907, 18.397], [-10.32, 1.96, 18.395], [-7.856, 3.026, 18.406], [-5.398, 4.093, 18.397], [-7.848, 0.366, 18.409], [-5.401, 1.428, 18.404], [-2.951, 2.501, 18.406], [-2.945, 5.161, 18.388]]}, "structure_relaxed_in_r2scan": {"lattice_angstrom": [[0.0, 5.327, 0.0], [-12.303, 0.0, 0.0], [1.153, -1.649, 34.613]], "species": ["V", "V", "V", "V", "V", "V", "V", "V", "V", "V", "V", "V", "V", "V", "V", "V", "V", "V", "V", "V", "C", "C", "C", "C", "C", "C", "C", "C", "Si", "Si", "Si", "Si", "Si", "Si", "Si", "Si", "C", "C", "C", "C", "C", "C", "C", "C", "Si", "Si", "Si", "Si", "Si", "Si", "Si", "Si", "C", "C", "C", "C", "C", "C", "C", "C", "Si", "Si", "Si", "Si", "Si", "Si", "Si", "Si", "C", "C", "C", "C", "C", "C", "C", "C", "Si", "Si", "Si", "Si", "Si", "Si", "Si", "Si", "C", "C", "C", "C", "C", "C", "C", "C", "Si", "Si", "Si", "Si", "Si", "Si", "Si", "Si", "C", "C", "C", "C", "C", "C", "C", "C", "Si", "Si", "Si", "Si", "Si", "Si", "Si", "Si", "C", "C", "C", "C", "C", "C", "C", "C", "Si", "Si", "Si", "Si", "Si", "Si", "Si", "Si", "C", "C", "C", "C", "C", "C", "C", "C", "Si", "Si", "Si", "Si", "Si", "Si", "Si", "Si", "V", "V", "V", "V", "C", "V", "V", "C", "V", "V", "V", "C", "C", "C", "V", "V", "V", "V", "V", "V", "V", "V", "V", "V", "V", "V", "V", "V", "V", "V", "V", "V", "V", "V", "V", "V", "V", "V", "V", "V", "V", "V", "V", "V", "V", "V", "V", "V", "V", "V", "V", "V", "V", "V"], "cartesian_positions_angstrom": [[-2.881, 3.372, -14.283], [-7.808, 1.201, -14.278], [-0.376, 1.761, -14.281], [-0.42, 4.415, -14.285], [-7.751, 3.863, -14.258], [-2.851, 0.723, -14.267], [-5.326, 4.94, -14.204], [-10.241, 0.137, -14.22], [-5.341, 2.25, -14.237], [-10.24, 2.827, -14.228], [-6.592, 0.391, -12.312], [-9.001, 4.676, -12.32], [-1.644, 2.611, -12.273], [-4.001, 4.077, -12.224], [-11.564, 3.64, -12.212], [-1.612, 5.304, -12.208], [-11.448, 1.018, -12.218], [-4.076, 1.44, -12.189], [-9.051, 1.981, -12.14], [-6.512, 3.027, -12.122], [-3.09, -0.004, -10.492], [-0.023, 5.281, -10.497], [-10.724, 2.622, -10.478], [-4.633, 2.69, -10.472], [-9.218, 0.081, -10.375], [-7.722, 2.671, -10.386], [-6.113, 5.295, -10.353], [-1.525, 2.651, -10.258], [-10.742, 4.45, -9.815], [-12.298, 1.75, -9.785], [-3.073, 1.778, -9.778], [-6.159, 1.758, -9.791], [-7.688, 4.457, -9.784], [-1.545, 4.416, -9.759], [-4.603, 4.437, -9.741], [-9.214, 1.792, -9.674], [-10.762, 4.434, -7.903], [-12.283, 1.759, -7.881], [-3.086, 1.766, -7.878], [-1.536, 4.451, -7.872], [-6.146, 1.779, -7.884], [-4.599, 4.433, -7.864], [-7.688, 4.445, -7.872], [-9.226, 1.785, -7.826], [-12.297, 3.546, -7.263], [-1.534, 0.891, -7.249], [-6.15, 3.552, -7.249], [-3.069, 3.546, -7.244], [-4.614, 0.886, -7.242], [-10.764, 0.878, -7.236], [-7.678, 0.888, -7.237], [-9.224, 3.564, -7.235], [-12.299, 3.55, -5.36], [-1.536, 0.89, -5.352], [-9.228, 3.556, -5.344], [-10.764, 0.882, -5.345], [-6.149, 3.55, -5.35], [-7.684, 0.89, -5.344], [-3.071, 3.549, -5.35], [-4.612, 0.887, -5.348], [-10.765, 4.438, -4.722], [-12.302, 1.776, -4.727], [-7.686, 4.44, -4.724], [-9.226, 1.776, -4.725], [-4.611, 4.438, -4.726], [-6.148, 1.776, -4.723], [-1.534, 4.439, -4.729], [-3.073, 1.775, -4.725], [-10.765, 4.44, -2.836], [-12.303, 1.776, -2.836], [-7.69, 4.44, -2.836], [-9.227, 1.776, -2.836], [-4.614, 4.44, -2.836], [-6.152, 1.776, -2.836], [-1.538, 4.44, -2.836], [-3.076, 1.776, -2.836], [-9.227, 5.327, -2.205], [-10.765, 2.664, -2.205], [-6.152, 5.327, -2.205], [-7.69, 2.664, -2.205], [-3.076, 5.327, -2.205], [-4.614, 2.664, -2.205], [0.0, 0.0, -2.205], [-1.538, 2.664, -2.205], [-9.227, 5.327, -0.312], [-10.765, 2.664, -0.312], [-6.152, 5.327, -0.312], [-7.69, 2.664, -0.312], [-3.076, 5.327, -0.312], [-4.614, 2.664, -0.312], [0.0, 0.0, -0.312], [-1.538, 2.664, -0.312], [-10.765, 4.44, 0.312], [-12.303, 1.776, 0.312], [-7.69, 4.44, 0.312], [-9.227, 1.776, 0.312], [-4.614, 4.44, 0.312], [-6.152, 1.776, 0.312], [-1.538, 4.44, 0.312], [-3.076, 1.776, 0.312], [-10.765, 4.44, 2.199], [-12.303, 1.776, 2.199], [-7.69, 4.44, 2.199], [-9.227, 1.776, 2.199], [-4.614, 4.44, 2.199], [-6.152, 1.776, 2.199], [-1.538, 4.44, 2.199], [-3.076, 1.776, 2.199], [-12.303, 3.552, 2.83], [-1.538, 0.888, 2.83], [-9.227, 3.552, 2.83], [-10.765, 0.888, 2.83], [-6.152, 3.552, 2.83], [-7.69, 0.888, 2.83], [-3.076, 3.552, 2.83], [-4.614, 0.888, 2.83], [-12.293, 3.531, 4.719], [-1.537, 0.89, 4.721], [-9.224, 3.549, 4.718], [-10.765, 0.882, 4.736], [-6.154, 3.567, 4.736], [-7.69, 0.9, 4.743], [-3.091, 3.555, 4.712], [-4.617, 0.902, 4.736], [-10.76, 4.428, 5.337], [-12.306, 1.756, 5.379], [-7.702, 4.446, 5.34], [-9.236, 1.783, 5.361], [-4.614, 4.459, 5.36], [-6.149, 1.797, 5.355], [-1.537, 4.425, 5.296], [-3.07, 1.786, 5.35], [-1.536, 4.4, 7.122], [-10.764, 4.41, 7.212], [-4.626, 4.49, 7.253], [-3.066, 1.776, 7.238], [-7.736, 4.468, 7.227], [-6.16, 1.827, 7.269], [-12.304, 1.728, 7.302], [-9.249, 1.799, 7.265], [-6.219, 0.038, 7.788], [-12.33, 5.21, 7.842], [-4.566, 2.697, 7.844], [-2.987, 5.316, 7.896], [-1.538, 2.69, 7.913], [-9.265, 0.027, 7.896], [-10.794, 2.675, 7.909], [-7.721, 2.705, 7.907], [-4.885, 4.5, 9.594], [-0.104, 1.33, 9.792], [-6.029, 1.81, 9.786], [-7.664, 4.54, 9.827], [-11.018, 2.816, 9.827], [-9.192, 1.908, 9.968], [-2.917, 2.533, 10.111], [-4.251, 1.03, 10.043], [-10.246, 4.602, 10.129], [-0.467, 3.836, 10.165], [-2.679, 5.231, 10.319], [-7.559, 0.932, 10.887], [-6.006, 3.563, 10.885], [-0.889, 0.161, 11.146], [-11.362, 2.715, 12.008], [-4.264, 3.374, 12.062], [-6.584, 5.033, 12.155], [-1.596, 1.742, 12.116], [-4.19, 0.745, 12.161], [-6.844, 2.343, 12.186], [-11.486, 0.027, 12.204], [-9.069, 1.03, 12.245], [-9.087, 3.769, 12.241], [-1.736, 4.243, 12.469], [-2.975, 5.21, 14.284], [-0.473, 0.883, 14.258], [-2.972, 2.515, 14.272], [-0.414, 3.508, 14.299], [-10.318, 4.589, 14.284], [-7.86, 0.369, 14.323], [-10.35, 1.932, 14.263], [-7.885, 3.034, 14.308], [-5.386, 4.111, 14.224], [-5.422, 1.461, 14.232], [-1.724, 4.356, 16.306], [-11.565, 0.078, 16.27], [-1.707, 1.703, 16.296], [-11.584, 2.74, 16.292], [-9.107, 3.822, 16.296], [-6.62, 4.902, 16.275], [-9.088, 1.162, 16.322], [-6.619, 2.234, 16.271], [-4.171, 3.291, 16.288], [-4.146, 0.635, 16.268], [-0.497, 3.567, 18.322], [-10.297, 4.622, 18.348], [-0.49, 0.901, 18.328], [-10.309, 1.952, 18.327], [-7.848, 3.022, 18.316], [-5.394, 4.087, 18.294], [-7.84, 0.364, 18.34], [-5.417, 1.422, 18.325], [-2.961, 2.497, 18.349], [-2.946, 5.165, 18.317]]}}], "notes_on_the_results": {"notes": ["in all of its cells the two crystals have mixed, so the interface isn't abrupt: the barrier there is that of the mixed layer found, and not of the contact's own crystal and face, and the interface energy includes the heat of that reaction, as far as this thin cell and short search let it go", "the search could add or remove atoms at the chemical potentials given, as if from a reservoir, and the interface energy includes what that gained; had the two crystals been their only source, with pure elements left over, the same cells would give 1.11 J/m², or less if those elements reacted in turn"]}, "run_times": ["structure search with the learned potential PET-MAD, 4 runs (121 to 202 atoms): 558 to 901 s each on 16 vCPUs (AMD EPYC).", "r²SCAN relaxation in our DFT code, 2 runs (121 to 202 atoms): 194 to 373 s each on 16 vCPUs (AMD EPYC).", "r²SCAN single point in our DFT code (121 atoms): 719 s on 16 vCPUs (Intel Xeon).", "r²SCAN single point in our DFT code (202 atoms): 200 s on 16 vCPUs (Intel Xeon)."]}